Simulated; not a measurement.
{"formula": "AlSb", "crystal": "AlSb", "space_group": "F-43m", "property": "how much a point defect lowers the lattice thermal conductivity", "of": {"defect": "C on Al's site", "site": "4a (0, 0, 0)", "charge": 1, "unpaired_electrons": 0, "guest's_distance_from_that_site_in_r²SCAN_Å": 0.0, "masses_amu": {"C": 12.0, "Al": 27.0}, "1e20_per_cm3_as_percent_of_the_atoms": 0.3}, "series": ["Defects on Al's site in AlSb, at a charge of +1, as scatterers of heat", "C on Al's site in AlSb, at each charge, as a scatterer of heat", "C on Al's site in different crystals, at a charge of +1, as a scatterer of heat"], "method": {"programs": "VASP 6.6.1 for the forces, phono3py 4.13 for three-phonon scattering and the Boltzmann equation, FourPhonon 1.3 for four-phonon scattering, and our own scripts for the sum over the three lowest branches, isotope scattering (by Tamura's formula), relaxations, force constants and T-matrix", "steps": ["The defect's spin and starting structure were taken from a separate search of ours in VASP, among several structures. By that search's energies in r²SCAN+rVV10, set against HSE06's band edges, this is its stable charge for Fermi levels from 0 to 0.69 eV above the valence-band top, in a gap of 1.76 eV.", "It was relaxed in r²SCAN in supercells of 64 and 216 sites, and from r²SCAN's structure in HSE06 and in PBEsol in 64, each at that method's own lattice constants, in a uniform background charge. Since one k-point can distort a defect in the small supercell, r²SCAN relaxed it there with 4 symmetric ones, and the force that one alone then leaves was taken out of the other two methods' relaxations. Its distances and stretching constants are given for the large supercell in r²SCAN, and for the small one in the other two.", "In each of those, force constants were calculated for the guest and its first neighbours, and for any far-moved or spin-bearing atoms and their neighbours, by moves of ±0.02 Å, with symmetry used for equivalent atoms. HSE06 and PBEsol take the change from the small supercell to the large one from r²SCAN. Further out, to about 12 Å, the change in the force constants comes from the defect's strain and the pure crystal's third-order constants.", "Each phonon's rate of scattering is the T-matrix's, which holds to all orders for one defect in an endless crystal (after Mingo and others, 2010). It's averaged over the defect's orientations, multiplied by the concentration, and added to the phonon's other rates. A rate that is given for a frequency is a weighted mean over the phonons within about 12% of it, each scaled to it as the fourth power (or within about 20% and as the square, for the pure crystal's). So near a sharp resonance it can be far from the rate at that very frequency. Mass and bonds interfere, so their separate parts don't add up to the whole. A resonance here is a frequency at which one scattering channel's phase shift rises through an odd multiple of π/2, where that channel scatters as strongly as it can. It may be sharp or very broad, and is counted only if the shift goes on by at least 0.1π before it falls back. The shifts are found with the crystal's spectrum smoothed over about 0.2% of its highest frequency, so a resonance that needs a sharper feature of that spectrum, such as a flat band's edge, isn't counted. In 200 tests on coarser grids of frequencies and wavevectors, 96% gave the same result within 3%. In the others the lowest resonance moved by up to 60%, or was found on only one grid.", "The pure crystal was relaxed in each method, at 0 K and with no thermal expansion. HSE06's was relaxed in r²SCAN with the hybrid's change in the forces and stress added, as found in a supercell of 64 atoms.", "Its harmonic force constants come from moving each atom by ±0.02 Å, in r²SCAN in a supercell of 216 atoms. HSE06's and PBEsol's are those, plus the method's own difference from r²SCAN in 64 atoms. Each supercell has one k-point, away from Γ, and a cutoff of 420 eV. The dipoles' long-range part has VASP's Born charges in PBEsol, and the electronic permittivity in r²SCAN from our DFT code. It's multiplied by 1.05 in HSE06 and 0.91 in PBEsol, as fitted to their distant force constants.", "Its third- and fourth-order constants were fitted to the forces in small, randomly shaken supercells, in r²SCAN and in PBEsol. HSE06 has no fit of its own. It takes r²SCAN's, with the third order multiplied by 1.04, the ratio of the two methods' cubic forces in one shaken supercell.", "The conductivity is the lattice's alone, with three-phonon, four-phonon and natural isotope scattering, and is a mean over directions unless one is named. Relaxation times were summed over a mesh of 29,791 wavevectors, except in the three lowest branches, which our own script summed over 6,000 distinct ones that crowd towards Γ. There the three- and four-phonon rates are interpolated, with the three-phonon ones near Γ calculated on meshes two and four times as fine. For longer waves than were calculated, both are taken to fall as the square of the frequency. What the full solution of the Boltzmann equation adds to the relaxation times' result was taken from a mesh of 9,261 wavevectors, and the tunnelling between branches was added."], "known_error": "This method missed our pass mark against measurements at 300 K. For 11 impurities that give few free carriers, r²SCAN's added thermal resistivity is typically off by a factor of 1.6, either way, where the mark was 1.5. The worst three are off by 2.5 to 3, and the conductivity itself typically by 22%. Of 21 pairs of their samples that differ clearly, 15 are in the right order. A twelfth impurity gave no result. It's much worse for dopants that give free carriers. For five in Si, 3C-SiC and GaN, the measured added resistivity is typically four times r²SCAN's, and can be far more, probably because the carriers' own scattering is left out. So these values aren't those of a crystal with that many free carriers. The change in the force constants is cut off beyond the nearest atoms, in every method alike. Against r²SCAN's own forces for a frozen sound wave, on ten dopants, that put the bonds' part of the scattering off by about 10% in the middle of the acoustic band, and by a typical factor of 1.5 (2.7 at worst) at the lowest frequencies tested, either way. Against published calculations of 12 defects, r²SCAN's added resistivity is within 40% for nine. For three shallow dopants it's about two to four times smaller than theirs, which we haven't explained."}, "results": {"r²SCAN": {"mean_conductivity_at_300_K_without_free_carriers_W_per_m_K": {"pure": 62.6, "1e17 per cm³": 62.5, "1e18 per cm³": 61.3, "1e19 per cm³": 52.7, "1e20 per cm³": 31.4, "1e21 per cm³": 14.5}, "defects_per_cm3_that_lower_it_by": {"a tenth": 5.5e+18, "half": 1e+20}, "with_1e20_defects_per_cm3": {"fall_at_300_K_percent": 50, "added_thermal_resistivity_at_300_K_m_K_per_kW": 16, "conductivity_at_300_K_with_part_of_the_scattering_W_per_m_K": {"the change of mass alone": 59.4, "the change of the bonds alone": 31.6}, "other_conductivities_W_per_m_K": {"at 200 K": {"pure": 104, "with_defects": 44.8}, "at 400 K": {"pure": 42.9, "with_defects": 24.4}, "at 600 K": {"pure": 25.1, "with_defects": 17.0}, "with boundaries that limit free paths to 20 nm, at 300 K": {"pure": 6.33, "with_defects": 4.29}, "with boundaries that limit free paths to 100 nm, at 300 K": {"pure": 17.9, "with_defects": 9.36}, "with boundaries that limit free paths to 1000 nm, at 300 K": {"pure": 42.6, "with_defects": 19.1}}, "below_which_half_of_the_heat_is_carried_by_relaxation_times_at_300_K": {"frequency_THz": {"pure": 1.9}, "free_path_nm": {"pure": 350}}, "mean_scattering_rates_of_phonons_at_300_K_per_ns": {"0.5 THz": {"by_the_defects": 0.017, "by_their_mass_alone": 0.001, "by_their_bonds_alone": 0.015, "in_the_pure_crystal": 1.5}, "1 THz": {"by_the_defects": 0.49, "by_their_mass_alone": 0.019, "by_their_bonds_alone": 0.46, "in_the_pure_crystal": 2.8}, "1.5 THz": {"by_the_defects": 9.4, "by_their_mass_alone": 0.18, "by_their_bonds_alone": 9.0, "in_the_pure_crystal": 8.6}, "2 THz": {"by_the_defects": 49, "by_their_mass_alone": 0.98, "by_their_bonds_alone": 48, "in_the_pure_crystal": 19}, "3 THz": {"by_the_defects": 90, "by_their_mass_alone": 1.6, "by_their_bonds_alone": 90, "in_the_pure_crystal": 14}}}, "lowest_resonance": {"frequency_THz": 3.1}, "the_guest's_neighbours": [{"to": "4 Sb", "distance_Å": 2.32, "stretching_constant_eV_per_Å2": 4.0}], "Al's_neighbours_in_the_pure_crystal": [{"to": "4 Sb", "distance_Å": 2.68, "stretching_constant_eV_per_Å2": 5.0}], "principal_stiffnesses_against_moving_that_atom_alone_eV_per_Å2": {"C": [9.1, 9.1, 9.1], "Al in the pure crystal": [8.2, 8.2, 8.2]}}, "PBEsol": {"mean_conductivity_at_300_K_without_free_carriers_W_per_m_K": {"pure": 40.7, "1e17 per cm³": 40.6, "1e18 per cm³": 40.2, "1e19 per cm³": 37.0, "1e20 per cm³": 25.3, "1e21 per cm³": 12.1}, "defects_per_cm3_that_lower_it_by": {"a tenth": 1.1e+19, "half": 2.2e+20}, "with_1e20_defects_per_cm3": {"fall_at_300_K_percent": 38, "added_thermal_resistivity_at_300_K_m_K_per_kW": 15, "conductivity_at_300_K_with_part_of_the_scattering_W_per_m_K": {"the change of mass alone": 39.6, "the change of the bonds alone": 25.5}, "other_conductivities_W_per_m_K": {"at 200 K": {"pure": 68.7, "with_defects": 37.3}, "at 400 K": {"pure": 28.0, "with_defects": 19.1}, "at 600 K": {"pure": 16.6, "with_defects": 12.8}, "with boundaries that limit free paths to 20 nm, at 300 K": {"pure": 5.02, "with_defects": 3.43}, "with boundaries that limit free paths to 100 nm, at 300 K": {"pure": 12.2, "with_defects": 6.94}, "with boundaries that limit free paths to 1000 nm, at 300 K": {"pure": 25.9, "with_defects": 14.3}}, "below_which_half_of_the_heat_is_carried_by_relaxation_times_at_300_K": {"frequency_THz": {"pure": 1.3}, "free_path_nm": {"pure": 400}}, "mean_scattering_rates_of_phonons_at_300_K_per_ns": {"0.5 THz": {"by_the_defects": 0.027, "by_their_mass_alone": 0.0013, "by_their_bonds_alone": 0.025, "in_the_pure_crystal": 1.7}, "1 THz": {"by_the_defects": 0.88, "by_their_mass_alone": 0.026, "by_their_bonds_alone": 0.81, "in_the_pure_crystal": 3.1}, "1.5 THz": {"by_the_defects": 27, "by_their_mass_alone": 0.35, "by_their_bonds_alone": 26, "in_the_pure_crystal": 17}, "2 THz": {"by_the_defects": 93, "by_their_mass_alone": 1.5, "by_their_bonds_alone": 92, "in_the_pure_crystal": 35}, "3 THz": {"by_the_defects": 67, "by_their_mass_alone": 0.8, "by_their_bonds_alone": 68, "in_the_pure_crystal": 35}}}, "lowest_resonance": {"frequency_THz": 2.9}, "the_guest's_neighbours": [{"to": "4 Sb", "distance_Å": 2.31, "stretching_constant_eV_per_Å2": 4.2}], "Al's_neighbours_in_the_pure_crystal": [{"to": "4 Sb", "distance_Å": 2.67, "stretching_constant_eV_per_Å2": 5.0}], "principal_stiffnesses_against_moving_that_atom_alone_eV_per_Å2": {"C": [9.3, 9.3, 9.3], "Al in the pure crystal": [7.9, 7.9, 7.9]}}}, "structure": {"host": {"cell_in_Å": {"r²SCAN": {"a": 6.184}, "PBEsol": {"a": 6.169}}, "sites_in_r²SCAN": [["Al", "4a", 0.0, 0.0, 0.0], ["Sb", "4c", 0.25, 0.25, 0.25]], "starting_structure": "a measured one from the Crystallography Open Database"}, "the_guest's_place_in_r²SCAN_as_fractions_of_the_cell": [0.0, 0.0, 0.0], "nearby_atoms_in_r²SCAN_in_Å_from_the_guest_with_x_along_a_and_y_in_the_plane_of_a_and_b": [["C", 0.0, 0.0, 0.0], ["Sb", 1.34, 1.34, 1.34], ["Sb", -1.34, -1.34, 1.34], ["Sb", -1.34, 1.34, -1.34], ["Sb", 1.34, -1.34, -1.34], ["Al", -3.02, -0.05, -3.02], ["Al", 3.02, -0.05, 3.02], ["Al", 3.02, 3.02, -0.05], ["Al", -3.02, -3.03, -0.05], ["Al", 0.05, 3.03, -3.02], ["Al", 0.05, -3.03, 3.03], ["Al", 3.02, -3.02, 0.05], ["Al", -0.05, -3.03, -3.02], ["Al", 3.02, 0.05, -3.02], ["Al", -3.02, 3.02, 0.05], ["Al", -3.02, 0.05, 3.03], ["Al", -0.05, 3.02, 3.03]]}, "notes": {"on all the methods": ["These values are for this defect alone, spread at random, with no clusters or precipitates. The higher concentrations may be far more than the crystal can dissolve.", "A charged defect comes with free carriers or with other defects that balance its charge, and their own scattering is left out, as is any heat that carriers conduct. For a shallow dopant, the free carriers can scatter more than the dopant does.", "The charge's pull on the ions is included only within the supercell. In 16 tests in r²SCAN, carrying it on to 11 Å by Coulomb's law typically raised the added resistivity by about 10% (from −4 to +21%), so it's probably a little low here, unless other charges screen that pull. The rates at the lowest frequencies typically rose by half, and at most nearly threefold, while some others fell. In 56 more tests it moved the lowest resonance by over 10% in about a tenth, and at most by a factor of two.", "Spin–orbit coupling is left out.", "In r²SCAN, the added resistivity at 1e20 per cm³ changes by 0.76% without the finest mesh of wavevectors, by relaxation times.", "The pure crystal's own force constants and scattering rates were calculated once beforehand, in 218 core-hours, which the runs below leave out.", "VASP prints its BRMIX warning once in a charged cell's first, rough run, since that starts from neutral atoms' density. That one is harmless."]}, "run_times": ["r²SCAN relaxation in VASP, 3 runs (64 to 216 atoms): 835 to 1,748 s each on 32 vCPUs (AMD EPYC, Intel Xeon).", "r²SCAN relaxation in VASP (64 atoms): 67 s on 16 vCPUs (Intel Xeon).", "r²SCAN force constants in VASP (64 atoms): 899 s on 16 vCPUs (AMD EPYC).", "the change in the force constants, and the supercell's stability, 4 runs: 2 to 3 s each on 4 vCPUs (AMD EPYC, Intel Xeon).", "r²SCAN force constants in VASP, 3 runs (216 atoms): 1,604 to 2,635 s each on 32 vCPUs (AMD EPYC).", "the T-matrix, and the Boltzmann equation in phono3py, 3 runs: 275 to 316 s each on 16 vCPUs (Intel Xeon).", "the scattering's phase shifts, for any resonances, 3 runs: 83 to 95 s each on 16 vCPUs (AMD EPYC).", "HSE06 relaxation in VASP (64 atoms): 434 s on 16 vCPUs (Intel Xeon).", "HSE06 force constants in VASP (64 atoms): 1,476 s on 16 vCPUs (Intel Xeon).", "PBEsol relaxation in VASP (64 atoms): 161 s on 16 vCPUs (AMD EPYC).", "PBEsol force constants in VASP (64 atoms): 318 s on 16 vCPUs (AMD EPYC)."]}